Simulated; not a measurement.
{"what": "The least recoil energy that knocks H off a surface, as in sputtering and in the ion step of plasma atomic layer etching", "surface": "diamond(100)-(2×1), with one H on each dimer atom", "kick": "It's given to the H atom, along the outward normal.", "series": "Other records change the material, its ending, the modifier, its coverage, the kicked atoms or the angle.", "method": "Born–Oppenheimer molecular dynamics in plane-wave PAW DFT, with r²SCAN in VASP, a cutoff of 400 eV and no dipole correction. It has a shifted 2×2 mesh, Gaussian smearing of 0.08 eV, whose free energy it follows, and the PAW files C and H.", "search": "The kicked atoms are given one common velocity, and the rest start still, at 0 K. Velocity Verlet moves them on VASP's forces, with no thermostat and a time step that keeps each move under about 0.1 Å. As bonds stretch, the electrons are solved again from spin-polarised starts, and a lower state is taken. A trial near the threshold then goes back to about where that state became the lower. The energy that it still gains is added to the outward motion of the kicked atoms and their ligands. A trial ends once the leading atom has turned back, or has come clear, with whatever it carries, by 2.5 Å more than the covalent radii's sum and at least 4 Å, or by 0.8 Å less once it's over the whole slab and pulled by under 0.2 eV/Å. One that does neither in 1.6 ps or 700 steps, or that nears the slab's next image, counts as not leaving. One that is clear counts as leaving if it has energy to spare. That is its kinetic energy along the normal, less the binding that remains and the numerical drift of the total energy, of which a hot molecule, or one with atoms that weren't kicked, is charged only its rise's share. The binding comes from the slab and the fragment calculated apart, each neutral and as it stands. Kicks are tried until one that takes it off and one that doesn't lie within 6%. That assumes that a stronger kick never does less, which can fail where the atom runs into others or can take them with it. Where that seemed likely, a weaker kick was tried too.", "limits": "This is one site and one direction, and counts only the first flight. What leaves is taken to be neutral, and the electrons stay in their lowest state that was found. Their total spin is free to change, which a real flight may be too quick for, and would then cost more. There are no vibrations, which would spread the threshold, and no spin–orbit coupling, which would lower it for a heavy open-shell atom. It isn't the ion energy at which sputtering begins, since an ion passes on only part of its energy, and that has to be turned outwards.", "check_against_measurements": "Three thresholds in r²SCAN were checked against electron-beam damage. A threshold's largest part is the energy to free an atom, which was checked by 24 elements' cohesive energies, without zero-point or spin–orbit terms. In r²SCAN those are a mean of 0.36 eV (6%) off, and the differences between elements 0.51 eV (25%), of which 94% have the right sign. The three thresholds meet the marks that were set beforehand, but those differences miss theirs, of 20%, so a comparison between elemental solids is rough. Its bonds to other elements weren't checked.", "slab": "C₁₂₈H₃₂, over 101 Å². The slab was cut from the bulk crystal, with 8 atomic layers and a back of H-ended dimers. The lowest 3 layers and their H are held. Its lattice is r²SCAN+rVV10's, from our DFT code. Its free atoms were relaxed in r²SCAN in VASP, to a largest force of 0.03 eV/Å.", "threshold_in_r²SCAN": {"eV": 4.78, "between_eV": [4.652, 4.908], "found": "as the middle of those two kicks, to within 2.7%", "the_H_leaves_just_above_it_as": "H", "ratio_to_the_frozen_removal_energy": 1.04}, "the_kicked_atoms": {"about": "In r²SCAN, before the kick. Bonds are judged by distance, up to 1.25 times the covalent radii's sum, but none is counted between a compound's cations, and only one for an H on a non-metal. Bader's charges scatter by about 0.1 e between like atoms, and divide a bond between the host's own atoms unreliably.", "kicked_mass_Da": 1.0, "depth_of_the_H_under_the_highest_atom_Å": 0.0, "bonds_to_the_rest_Å": {"H–C": [1.1]}, "Bader_charges_e": {"the_kicked_H": -0.02, "mean_of_the_atoms_that_hold_it": {"C": 0.02}}, "the_slab's_gap_on_these_k_points_eV": 4.39}, "frozen_removal_energy": {"about": "The energy to take the kicked atoms far away with every atom frozen, theirs and the slab's, as single points on the r²SCAN structure. The slab and the free atoms are each neutral, and each the lowest that a few starting spins led to. The other methods start from r²SCAN's electronic states, and only rVV10 has long-range dispersion. Nothing relaxes, so it's more than a desorption energy.", "eV": {"r²SCAN": 4.62, "r²SCAN+rVV10": 4.65, "PBEsol": 4.82, "RPBE": 4.52, "HSE06": 4.7}, "the_methods": "agree that it costs energy", "spread_eV": 0.3, "spread_%_of_r²SCAN's": 6.5, "moments_in_r²SCAN_μB": {"free H": 1, "the slab that is left": 1.0}}, "trials_in_r²SCAN": [{"kick_eV": 4.652, "outcome": "the H turned back", "after_fs": 43, "steps_calculated": 42, "highest_rise_Å": 2.24, "gained_by_changes_of_spin_state_eV": 0.01, "drift_of_the_total_energy_%_of_the_kick": -0.1}, {"kick_eV": 4.908, "outcome": "H leaves", "after_fs": 19, "steps_calculated": 29, "highest_rise_Å": 2.41, "kinetic_energy_along_the_normal_eV": 0.23, "binding_that_remains_eV": 0.1, "spare_eV": 0.13, "gained_by_changes_of_spin_state_eV": 0.01, "drift_of_the_total_energy_%_of_the_kick": 0.0}, {"kick_eV": 6.765, "outcome": "H leaves", "after_fs": 10, "steps_calculated": 27, "highest_rise_Å": 2.4, "kinetic_energy_along_the_normal_eV": 2.15, "binding_that_remains_eV": 0.09, "spare_eV": 2.05, "gained_by_changes_of_spin_state_eV": 0.01, "drift_of_the_total_energy_%_of_the_kick": 0.1}], "the_slowest_flight_that_left": {"about": "In r²SCAN, after the kick of 4.908 eV. The rise, the kinetic energy and the pull are along the normal, for the centre of mass of the kicked atoms with any ligands that hung on them, less any that have broken away. Their moment is that within the PAW spheres, which hold only part of it.", "columns": ["fs", "rise_Å", "kinetic_energy_eV", "the_cell's_potential_energy_eV", "pull_back_eV_per_Å", "moment_μB"], "rows": [[1.88, 0.53, 3.19, 1.71, 4.16, 0.0], [4.46, 1.05, 1.34, 3.51, 2.88, 0.0], [8.46, 1.56, 0.59, 4.24, 0.83, 0.32], [14.17, 2.07, 0.31, 4.46, 0.32, 0.35]], "hardest_pull_eV_per_Å": 4.23, "at_a_rise_of_Å": 0.44, "as_H_comes_clear": {"angle_from_the_normal_deg": 16, "kinetic_energy_of_its_sideways_motion_eV": 0.02, "kinetic_energy_of_the_slab_eV": 0.13, "largest_move_of_an_atom_of_the_slab_Å": 0.08}}, "least_energy_of_a_particle_that_could_give_the_kick": {"about": "By the kinematics of one elastic head-on collision, from the r²SCAN threshold. They hold only for one direct hit from behind the atom, as by an electron that has crossed a thin foil, and aren't thresholds for a plasma's ions.", "an_ion_eV": {"He": 7.44, "Ne": 26.4, "Ar": 49.8, "Kr": 102.0, "Xe": 158.0}, "an_electron_keV": 2.19}, "tests_of_the_method": {"The frozen removal energy in r²SCAN on a Γ-centred 3×3 mesh": {"eV": 4.62, "difference_eV": 0.0, "difference_%": 0.0}}, "structure": {"about": "In Å, with atoms counted from 0.", "cell": [[10.062, 0.0, 0.0], [0.0, 10.062, 0.0], [0.0, 0.0, 22.1]], "symbols": ["C", "C", "C", "C", "C", "C", "C", "C", "C", "C", "C", "C", "C", "C", "C", "C", "C", "C", "C", "C", "C", "C", "C", "C", "C", "C", "C", "C", "C", "C", "C", "C", "C", "C", "C", "C", "C", "C", "C", "C", "C", "C", "C", "C", "C", "C", "C", "C", "C", "C", "C", "C", "C", "C", "C", "C", "C", "C", "C", "C", "C", "C", "C", "C", "C", "C", "C", "C", "C", "C", "C", "C", "C", "C", "C", "C", "C", "C", "C", "C", "C", "C", "C", "C", "C", "C", "C", "C", "C", "C", "C", "C", "C", "C", "C", "C", "C", "C", "C", "C", "C", "C", "C", "C", "C", "C", "C", "C", "C", "C", "C", "C", "C", "C", "C", "C", "C", "C", "C", "C", "C", "C", "C", "C", "C", "C", "C", "C", "H", "H", "H", "H", "H", "H", "H", "H", "H", "H", "H", "H", "H", "H", "H", "H", "H", "H", "H", "H", "H", "H", "H", "H", "H", "H", "H", "H", "H", "H", "H", "H"], "positions": [[2.516, 2.097, 3.029], [2.516, 5.504, 3.012], [2.516, 7.127, 3.03], [2.515, 0.473, 3.012], [5.031, 2.097, 3.03], [5.031, 5.504, 3.012], [5.031, 7.127, 3.029], [5.031, 0.474, 3.012], [7.546, 2.097, 3.029], [7.546, 5.504, 3.012], [7.546, 7.127, 3.03], [7.546, 0.473, 3.012], [0.0, 2.096, 3.029], [0.0, 5.504, 3.012], [0.0, 7.127, 3.03], [0.0, 0.473, 3.012], [3.773, 5.141, 3.819], [3.774, 7.477, 3.843], [3.773, 0.11, 3.818], [3.773, 2.446, 3.844], [6.288, 5.141, 3.819], [6.288, 7.477, 3.843], [6.288, 0.11, 3.818], [6.289, 2.446, 3.844], [8.804, 5.141, 3.818], [8.804, 7.477, 3.843], [8.804, 0.11, 3.818], [8.804, 2.446, 3.843], [1.258, 5.141, 3.818], [1.258, 7.477, 3.843], [1.258, 0.11, 3.818], [1.258, 2.446, 3.843], [3.773, 3.808, 4.638], [3.774, 6.289, 4.824], [3.774, 8.839, 4.638], [3.773, 1.258, 4.823], [6.289, 3.808, 4.638], [6.288, 6.289, 4.824], [6.288, 8.839, 4.638], [6.288, 1.258, 4.823], [8.804, 3.808, 4.638], [8.804, 6.289, 4.823], [8.804, 8.839, 4.638], [8.804, 1.258, 4.823], [1.258, 3.808, 4.638], [1.258, 6.289, 4.823], [1.258, 8.839, 4.638], [1.258, 1.258, 4.823], [5.031, 6.292, 5.675], [5.031, 8.84, 5.564], [5.031, 1.261, 5.675], [5.031, 3.809, 5.564], [7.546, 6.292, 5.675], [7.546, 8.84, 5.563], [7.546, 1.261, 5.675], [7.546, 3.809, 5.563], [0.0, 6.292, 5.675], [0.0, 8.84, 5.563], [0.0, 1.261, 5.675], [0.0, 3.809, 5.564], [2.515, 6.292, 5.675], [2.516, 8.84, 5.563], [2.515, 1.261, 5.675], [2.515, 3.809, 5.563], [5.031, 5.04, 6.57], [5.031, 7.587, 6.457], [5.031, 0.009, 6.569], [5.031, 2.556, 6.457], [7.546, 5.04, 6.57], [7.546, 7.587, 6.457], [7.546, 0.009, 6.569], [7.546, 2.556, 6.457], [0.0, 5.04, 6.569], [0.0, 7.587, 6.457], [0.0, 0.009, 6.569], [0.0, 2.556, 6.457], [2.515, 5.04, 6.57], [2.516, 7.587, 6.457], [2.515, 0.009, 6.569], [2.515, 2.556, 6.457], [6.289, 7.59, 7.309], [6.289, 0.01, 7.495], [6.289, 2.559, 7.309], [6.289, 5.041, 7.496], [8.804, 7.59, 7.309], [8.804, 0.01, 7.495], [8.804, 2.559, 7.309], [8.804, 5.041, 7.495], [1.258, 7.59, 7.309], [1.258, 0.01, 7.495], [1.258, 2.559, 7.309], [1.258, 5.041, 7.495], [3.773, 7.59, 7.309], [3.773, 0.01, 7.495], [3.773, 2.559, 7.309], [3.773, 5.041, 7.496], [6.289, 6.403, 8.291], [6.289, 8.739, 8.314], [6.289, 1.372, 8.29], [6.289, 3.708, 8.314], [8.804, 6.403, 8.291], [8.804, 8.739, 8.314], [8.804, 1.372, 8.29], [8.804, 3.708, 8.314], [1.258, 6.403, 8.291], [1.258, 8.739, 8.314], [1.258, 1.372, 8.29], [1.258, 3.708, 8.314], [3.773, 6.403, 8.291], [3.773, 8.739, 8.314], [3.773, 1.372, 8.29], [3.773, 3.708, 8.314], [7.546, 8.375, 9.12], [7.546, 1.723, 9.104], [7.546, 3.343, 9.12], [7.546, 6.754, 9.104], [0.0, 8.375, 9.12], [0.0, 1.723, 9.103], [0.0, 3.344, 9.12], [0.0, 6.755, 9.104], [2.515, 8.375, 9.12], [2.515, 1.723, 9.104], [2.515, 3.343, 9.12], [2.515, 6.754, 9.104], [5.031, 8.375, 9.12], [5.031, 1.723, 9.104], [5.031, 3.344, 9.12], [5.031, 6.755, 9.104], [2.516, 2.54, 2.028], [2.516, 5.085, 2.0], [2.517, 7.57, 2.029], [2.515, 0.054, 2.0], [5.031, 2.541, 2.029], [5.031, 5.085, 2.001], [5.031, 7.57, 2.028], [5.031, 0.055, 2.0], [7.546, 2.54, 2.028], [7.546, 5.085, 2.0], [7.544, 7.57, 2.029], [7.546, 0.054, 2.0], [0.0, 2.539, 2.028], [0.0, 5.085, 2.0], [0.0, 7.57, 2.028], [0.0, 0.053, 2.001], [7.546, 8.797, 10.131], [7.546, 1.281, 10.106], [7.546, 3.764, 10.132], [7.546, 6.314, 10.107], [0.0, 8.797, 10.131], [0.0, 1.281, 10.106], [0.0, 3.764, 10.132], [0.0, 6.314, 10.107], [2.515, 8.797, 10.131], [2.515, 1.281, 10.106], [2.515, 3.765, 10.132], [2.515, 6.314, 10.107], [5.031, 8.797, 10.131], [5.031, 1.281, 10.106], [5.031, 3.765, 10.132], [5.031, 6.314, 10.107]], "held_atoms": [0, 1, 2, 3, 4, 5, 6, 7, 8, 9, 10, 11, 12, 13, 14, 15, 16, 17, 18, 19, 20, 21, 22, 23, 24, 25, 26, 27, 28, 29, 30, 31, 32, 33, 34, 35, 36, 37, 38, 39, 40, 41, 42, 43, 44, 45, 46, 47, 128, 129, 130, 131, 132, 133, 134, 135, 136, 137, 138, 139, 140, 141, 142, 143], "kicked_atoms": [144], "direction_of_the_kick": [0, 0, 1], "moves_of_over_0.2_Å_by_the_end_of_the_trial_at_4.908_eV": {"H 144": [0.0, -0.37, 2.41]}}, "run_times": ["r²SCAN relaxation in VASP (160 atoms): 523 s on 32 vCPUs (AMD EPYC).", "single point in VASP (r²SCAN), 6 runs (159 to 160 atoms): 89 to 636 s each on 32 vCPUs (AMD EPYC, Intel Xeon).", "single points of a free atom or molecule in VASP, in several spin states (r²SCAN) (1 atoms): 19 s on 16 vCPUs (Intel Xeon).", "a leg of a r²SCAN trajectory in VASP, 4 runs (160 atoms): 360 to 4,650 s each on 32 vCPUs (AMD EPYC, Intel Xeon).", "single points in VASP (r²SCAN, r²SCAN+rVV10, PBEsol, RPBE), 2 runs (159 to 160 atoms): 430 to 686 s each on 32 vCPUs (AMD EPYC, Intel Xeon).", "single points of a free atom or molecule in VASP, in several spin states (r²SCAN, r²SCAN+rVV10, PBEsol, RPBE) (1 atoms): 44 s on 16 vCPUs (Intel Xeon).", "r²SCAN single point in VASP, with Bader's charges by critic2 (160 atoms): 130 s on 32 vCPUs (AMD EPYC).", "single points in VASP (r²SCAN, HSE06), 2 runs (159 to 160 atoms): 2,945 to 5,278 s each on 32 vCPUs (AMD EPYC).", "single points of a free atom or molecule in VASP, in several spin states (r²SCAN, HSE06) (1 atoms): 64 s on 16 vCPUs (AMD EPYC)."]}